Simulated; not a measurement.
{"formula": "MnPtPaO6", "space_group": "C2/c", "property": "magnetic ground state among collinear orders", "method": {"name": "r²SCAN", "program": "dft", "known_error": "On insulators without a U in our tests, it told rightly whether a magnet has a net moment or is an antiferromagnet in 124 of 135, missed measured ordered moments by 0.4 μB on average, and gave an order to 9 of 22 that really have none. Its competing phases and elements may have used any of our builds. Put on one zero, their energies agreed within 0.13 meV per atom in nine of ten, but about one magnetic run in fifty ended in another state."}, "notes": ["The moments are spins alone, and a site's is that within a sphere whose radius is about 0.4 of its atom's shortest bond.", "A label such as O1 counts that element's sites, in the structure's order.", "The values with spin–orbit coupling rest on a further run, with no atom moved and the spins started along c. All the others leave it out.", "Few compounds of Pa have been made, so a missing competing phase is likelier than usual."], "caution": "Some of these results are doubtful; see the notes after them.", "values": {"magnetic_order": "antiferromagnetic", "kind_of_order_is_decided_in_this_method": true, "net_moment_μB_per_formula_unit": 0.0, "site_moments_μB": {"Mn": [3.31, -3.31], "O1": [0.03, -0.03]}, "with_spin_orbit": {"sizes_of_spin_moments_μB": {"Mn": 3.31}}, "without_it_on_the_same_k_points": {"sizes_of_spin_moments_μB": {"Mn": 3.31}}, "list_of_orders_from_another_structure_or_filling": [{"order": "parallel spins", "energy_meV_per_magnetic_atom": 0}, {"order": "spins opposed in none of the Mn–Mn pairs at 4.46 Å and 1/3 at 5.25 Å", "energy_meV_per_magnetic_atom": 23}, {"order": "spins opposed in half of the Mn–Mn pairs at 4.46 Å and 2/3 at 5.25 Å", "energy_meV_per_magnetic_atom": 38}, {"order": "the ground state's order (spins opposed in all of the Mn–Mn pairs at 4.46 Å and 2/3 at 5.25 Å)", "energy_meV_per_magnetic_atom": 43}]}, "structure": {"cell": {"a": 5.126, "b": 9.395, "c": 8.942, "beta": 90.94}, "sites": [["Mn", "4a", 0, 0, 0], ["Pt", "4e", 0, 0.3491, 0.25], ["Pa", "4e", 0, 0.6764, 0.25], ["O", "8f", 0.1525, 0.1876, 0.3728], ["O", "8f", 0.1758, 0.1462, 0.8789], ["O", "8f", 0.1839, 0.499, 0.3775]], "relaxed_in": "r²SCAN", "starting_structure": "a calculated one from the Alexandria database"}, "ground_state": {"method": "r²SCAN", "program": "dft", "energy_above_hull_meV_per_atom": 189}, "notes_on_the_results": {"notes": ["By their coarse meshes of k-points, the list's energies can be several meV off.", "The runs in the list of orders had another structure, spin state or filling of the orbitals than the ground state, so their energies don't measure the coupling of its spins.", "The crystal's relaxation began in space group P-31c with 18 atoms in the primitive cell, and didn't keep that symmetry.", "Spins are opposed in all of the Mn–Mn pairs at 4.47 Å and in none at 5.13 Å. The spins form alternating (011) layers, 3.2 Å apart.", "This is the lowest state found from 12 collinear starts. The list's distances and energies, per Mn, are from rougher runs with fewer k-points, on the structure to which parallel spins first relaxed. With the two compared states relaxed and with the full k-points, this state lies 7.2 meV per Mn below parallel spins. The list leaves out further states, from +44 up.", "This order ends lower than in the list, after a relaxation that strains the crystal by up to 3.2% and shifts atoms by up to 0.19 Å.", "Parallel spins gain 80 meV per Mn by a distortion that changes the crystal's symmetry, to which an opposed order led, and the comparison allows for that.", "The ground state's band edges weren't searched for again with spin–orbit coupling, so its gap with that may be too wide.", "Without a U, the gap in r²SCAN of a compound with moments on an open d shell can be several times too narrow."]}}